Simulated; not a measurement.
{"reaction": "Nb(OMe)5 → Nb(OMe)4 + OMe", "what": "Loss of OMe from pentamethoxoniobium as a radical, in the gas", "ligands": {"OMe": "methoxo"}, "about": "Each species is calculated as one uncharged molecule in vacuum, in its lowest form found, whatever its form in a real solid, liquid or vapour. Molecules are chosen to fill series, and some have never been made.", "series": ["Loss of OMe from M(OMe)5 as a radical, in the gas", "Loss of X from NbX5 as a radical, in the gas", "Loss of OMe from Nb(OMe)Z4 as a radical, in the gas"], "method": {"program": "The DFT code, in Gaussian basis sets, with all electrons and scalar relativity (X2C).", "structures": "Shapes, conformers and spins were searched with the learned potential OrbMol-v2. The lowest few of each spin were then relaxed in PBE0-D3(BJ), which also gave the harmonic vibrations. That used x2c-TZVPPall on C and H, and the energies' basis on other atoms.", "energies": "Single points on those structures, each with a search for lower electronic states, in x2c-TZVPPall (quadruple zeta from K on) with added diffuse functions, and with no counterpoise correction. Open shells are unrestricted, and so is a singlet where that lowers it. Each species has the spin that is lowest in ωB97M-V, which is the main method. ωB97M(2) is a double hybrid. Its second-order term can fail badly for a partly filled d shell, above all in the first row.", "CCSD(T)": "On restricted Hartree–Fock orbitals, in x2c-TZVPPall, plus MP2's change on going to x2c-QZVPPall with added diffuse functions. Hf to Hg instead have cc-pwCVTZ-PP and cc-pwCVQZ-PP, with core potentials. The valence is correlated, with any shells just under it, and the rest is frozen. It isn't extrapolated to a complete basis.", "thermal_terms": "An ideal gas at 1 bar, of rigid rotors with PBE0-D3(BJ)'s unscaled harmonic vibrations. The entropy of modes under about 100 cm⁻¹ is damped by Grimme's formula. Only one conformer counts, so entropies and free energies of floppy molecules are rough. All the methods share these terms, and the spin–orbit shift.", "charges_and_bond_orders": "Intrinsic charges and spin populations come from the DFT code's own form of intrinsic atomic orbitals, and bond orders are Wiberg–Mayer indices in similar orbitals.", "spin_orbit_coupling": "Its shift is that of self-consistent two-component PBE0, in a triple-zeta basis with spin–orbit core potentials on heavy atoms. A light degenerate radical has its first-order lowering instead, and a free F, Cl or Br atom has its hydride's shift plus that lowering (an atom's from the DFT code's built-in PBE atom)."}, "check_against_measurements": "This reaction counts as unchecked, as the check had too few cases like it. On 30 measured transition metals' bond enthalpies (nearly all to F, Cl or methyl, and none of them to Zr or Hf), ωB97M-V is off by a mean of 18 kJ/mol (4.8%), and passes the marks that were set beforehand.", "check_of_the_search": "Of 139 random reactions that were searched again, with 2.5 times the effort and other random starts, 0 of 263 species and 2 of 32 saddles came out over 4 kJ/mol lower. The largest fall in a barrier was 41 kJ/mol (13%). The reaction enthalpies moved by a mean of 0.1 kJ/mol (0.04%). That leaves out 1 whose repeat hadn't ended.", "products_less_reactants": {"enthalpy_at_298_K_kJ_per_mol": {"ωB97M-V": 366.7, "PBE0-D3(BJ)": 354.7, "r²SCAN-D4": 370.0, "ωB97M(2)": 385.4, "CCSD(T)": 388.0}, "agreement": "The 5 values agree on its sign. They span 33 kJ/mol, or 9% of ωB97M-V's.", "its_parts_kJ_per_mol": {"ωB97M-V electronic energy": 382.1, "spin–orbit shift": -0.9, "PBE0-D3(BJ) zero-point energy": -19.1, "heating to 298 K": 4.7}, "PBE0-D3(BJ)_entropy_at_298_K_J_per_mol_K": 189, "ωB97M-V_Gibbs_energy_at_1_bar_kJ_per_mol": {"298 K": 310, "500 K": 274, "700 K": 239}, "D3(BJ)_dispersion's_part_of_PBE0's_value_kJ_per_mol": 14.7}, "the_broken_bond_in_PBE0-D3(BJ)": {"ligand": "OMe", "distances_Å": {"Nb–O": 1.914}, "bond_order": 0.88, "relaxed_force_constant_N_per_m": 291, "ligand's_intrinsic_charge_e": -0.38, "ligand's_Bader_charge_e": -0.58, "electronic_energy_to_part_the_unrelaxed_fragments_kJ_per_mol": 442, "their_relaxation_afterwards_kJ_per_mol": {"the rest": -67, "the ligand": -5}}, "ceilings_on_the_rate": {"method": "A rough ceiling, as no path was searched: the equilibrium constant, times the rate at which the two products would rejoin if every collision of hard spheres 5 Å across did so, and at most kT/h. A barrier to rejoining, a change of spin or the need to line up makes the real rate lower, perhaps by powers of ten. It's the forward rate alone, in the high-pressure limit, so a small molecule at a reactor's pressure can be far slower, and a surface far faster. The rates aren't checked against measurements, and an error of 10 kJ/mol changes one 8-fold at 300 °C. The methods share their entropies, whose error can be tenfold too, and isn't in the spread.", "200 °C": {"log10_of_the_rate_per_s": {"ωB97M-V": -20.9, "PBE0-D3(BJ)": -19.6, "r²SCAN-D4": -21.3, "ωB97M(2)": -23.0, "CCSD(T)": -23.3}, "spread_across_methods_in_powers_of_ten": 3.7, "in_ωB97M-V": {"set_by": "the products' parting", "ΔH_kJ_per_mol": 366, "log10_of_the_prefactor_of_exp(−ΔH/RT)_per_s": 19.4}}, "300 °C": {"log10_of_the_rate_per_s": {"ωB97M-V": -14.0, "PBE0-D3(BJ)": -12.9, "r²SCAN-D4": -14.3, "ωB97M(2)": -15.7, "CCSD(T)": -15.9}, "spread_across_methods_in_powers_of_ten": 3.0, "in_ωB97M-V": {"set_by": "the products' parting", "ΔH_kJ_per_mol": 365, "log10_of_the_prefactor_of_exp(−ΔH/RT)_per_s": 19.2}}, "400 °C": {"log10_of_the_rate_per_s": {"ωB97M-V": -9.2, "PBE0-D3(BJ)": -8.2, "r²SCAN-D4": -9.4, "ωB97M(2)": -10.6, "CCSD(T)": -10.8}, "spread_across_methods_in_powers_of_ten": 2.6, "in_ωB97M-V": {"set_by": "the products' parting", "ΔH_kJ_per_mol": 364, "log10_of_the_prefactor_of_exp(−ΔH/RT)_per_s": 19.1}}}, "species": [{"species": "Nb(OMe)5", "name": "pentamethoxoniobium", "formula": "C5H15NbO5", "spin": "singlet", "starts_relaxed": {"by the learned potential": 40, "by DFT, until clearly higher": 1}, "in_PBE0-D3(BJ)": {"bonds_to_the_centre": [{"ligand": "OMe", "count": 1, "distances_Å": {"Nb–O": 1.897}, "bond_order": 0.93, "relaxed_force_constant_N_per_m": 337, "ligand's_intrinsic_charge_e": -0.34}, {"ligand": "OMe", "count": 3, "distances_Å": {"Nb–O": 1.914}, "bond_order": 0.88, "relaxed_force_constant_N_per_m": 291, "ligand's_intrinsic_charge_e": -0.38}, {"ligand": "OMe", "count": 1, "distances_Å": {"Nb–O": 1.883}, "bond_order": 0.94, "relaxed_force_constant_N_per_m": 365, "ligand's_intrinsic_charge_e": -0.34}], "angles_degrees": {"O–Nb–O": [85, 87, 89, 90, 93, 97, 118, 119, 122, 170]}, "centre's_charge_e": {"intrinsic": 1.81, "Bader": 2.86}, "dipole_moment_D": 0.94, "highest_filled_level_eV": -7.63, "orbital_gap_eV": 6.63, "zero_point_energy_kJ_per_mol": 549.4, "entropy_at_298_K_J_per_mol_K": 574, "strongest_harmonic_infrared_bands_[cm⁻¹,km/mol]": [[561, 559], [1137, 691], [1165, 514], [1185, 260], [3013, 301]], "atoms_Å": "Nb 0.000 0.000 0.000; C 2.302 -1.460 1.537; O 1.557 -0.976 0.471; H 3.353 -1.547 1.248; H 1.949 -2.448 1.849; H 2.224 -0.775 2.390; C -0.651 -2.983 0.063; O -0.991 -1.636 -0.087; H -0.932 -3.339 1.060; H 0.423 -3.144 -0.076; H -1.192 -3.579 -0.677; C 0.180 1.535 -2.641; O 0.664 0.729 -1.604; H 0.183 0.973 -3.578; H -0.840 1.869 -2.428; H 0.825 2.410 -2.758; C -3.062 0.629 -0.008; O -1.704 0.841 -0.207; H -3.640 1.121 -0.795; H -3.386 1.032 0.957; H -3.278 -0.446 -0.029; C -0.436 1.989 2.286; O 0.249 0.963 1.632; H 0.243 2.826 2.473; H -1.279 2.350 1.689; H -0.812 1.632 3.250"}}, {"species": "Nb(OMe)4", "name": "tetramethoxoniobium", "formula": "C4H12NbO4", "spin": "doublet", "⟨S²⟩_in_ωB97M-V": 0.752, "starts_relaxed": {"by the learned potential": 32, "by DFT, until clearly higher": 3}, "in_PBE0-D3(BJ)": {"bonds_to_the_centre": [{"ligand": "OMe", "count": 4, "distances_Å": {"Nb–O": 1.897}, "bond_order": 0.94, "relaxed_force_constant_N_per_m": 342, "ligand's_intrinsic_charge_e": -0.38}], "angles_degrees": {"O–Nb–O": [98, 100, 134]}, "centre's_charge_e": {"intrinsic": 1.5, "Bader": 2.42}, "centre's_intrinsic_spin_population": 0.97, "dipole_moment_D": 0.0, "highest_filled_level_eV": -4.72, "orbital_gap_eV": 3.61, "zero_point_energy_kJ_per_mol": 434.8, "entropy_at_298_K_J_per_mol_K": 529, "strongest_harmonic_infrared_bands_[cm⁻¹,km/mol]": [[571, 245], [581, 220], [1150, 1218], [1188, 322], [2998, 413]], "atoms_Å": "Nb 0.000 0.000 0.000; C 1.249 -1.550 -2.364; O 0.418 -0.618 -1.744; H 1.423 -2.425 -1.726; H 2.219 -1.103 -2.604; H 0.788 -1.894 -3.294; C -0.221 -2.069 2.284; O -0.012 -0.814 1.714; H 0.080 -2.877 1.606; H -1.277 -2.207 2.535; H 0.368 -2.159 3.202; C -2.868 1.140 0.140; O -1.865 0.251 -0.243; H -3.649 1.166 -0.626; H -3.322 0.825 1.086; H -2.481 2.158 0.267; C 1.841 2.481 -0.059; O 1.458 1.183 0.275; H 2.496 2.883 0.719; H 2.386 2.490 -1.009; H 0.975 3.148 -0.153"}}, {"species": "OMe", "name": "methoxyl radical", "formula": "CH3O", "smiles": "C[O]", "spin": "doublet", "⟨S²⟩_in_ωB97M-V": 0.754}], "run_times": ["search over shapes, conformers and spins, with the learned potential OrbMol-v2, 3 runs (5 to 26 atoms): 16 to 284 s each on 4 vCPUs (AMD EPYC).", "PBE0-D3(BJ) relaxations and vibrations, in the DFT code (26 atoms): 271 s on 16 vCPUs (AMD EPYC).", "single points in four functionals, with PBE0's charges and bond orders, in the DFT code (26 atoms): 135 s on 16 vCPUs (AMD EPYC).", "PBE0-D3(BJ) relaxations and vibrations, in the DFT code (21 atoms): 1,582 s on 8 vCPUs (AMD EPYC).", "single points in four functionals, with PBE0's charges and bond orders, in the DFT code (21 atoms): 287 s on 8 vCPUs (AMD EPYC).", "PBE0-D3(BJ) relaxations and vibrations, in the DFT code (5 atoms): 26 s on 4 vCPUs (AMD EPYC).", "single points in four functionals, with PBE0's charges and bond orders, in the DFT code (5 atoms): 17 s on 4 vCPUs (AMD EPYC).", "PBE0 single points without and with spin–orbit coupling, in the DFT code, 2 runs (21 to 26 atoms): 25 to 153 s each on 8 vCPUs (AMD EPYC).", "CCSD(T) in a triple-zeta basis, and MP2 in a quadruple-zeta one, in the DFT code, 2 runs (21 to 26 atoms): 42 to 62 s each on one H200.", "PBE0 single points without and with spin–orbit coupling, in the DFT code (5 atoms): 7 s on 4 vCPUs (AMD EPYC).", "CCSD(T) in a triple-zeta basis, and MP2 in a quadruple-zeta one, in the DFT code (5 atoms): 16 s on 4 vCPUs (AMD EPYC).", "PBE0-D3(BJ) single points of the two unrelaxed fragments, in the DFT code (21 atoms): 21 s on 8 vCPUs (AMD EPYC)."]}